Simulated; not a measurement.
{"formula": "Ba3PtSb2", "space_group": "Pnma", "property": "Mössbauer parameters", "of": {"nucleus": "121Sb"}, "method": {"name": "r²SCAN+rVV10", "program": "dft", "known_error": "In our tests its isomer shifts missed 16 measured ones by 0.5 mm/s on average, and its quadrupole couplings missed 83 measured ones of various elements, three of them Sb's, by 10% in the median."}, "notes": ["The parameters are for atoms at rest. Velocities are for the γ ray of 37.13 keV. The coupling is eQVzz, for the ground level's tabulated quadrupole moment Q of −543 mb (Stone, IAEA, INDC(NDS)-0833, 2021). A site's number counts its element's sites in the structure's order.", "The isomer shift is against InSb, from the density at the nucleus by a straight line that is fitted to the measured shifts of 16 sites. In our tests that line put InSb itself at +0.47 mm/s, and not at zero. How well it ranks similar crystals hasn't been tested.", "Spin–orbit coupling is left out, which can move the gradients at and beside Pt and Sb. In our tests it moved some heavy elements' by next to nothing, and Bi's in Bi₂Se₃ by over half.", "Where the asymmetry is near 1, the signs and Vzz's axis say little.", "The remaining notes are on the crystal's structure and ground state.", "Without spin–orbit coupling, a narrow gap in r²SCAN+rVV10 of a compound of Sb, Te, Hg or Tl can be too wide as well as too narrow."], "caution": "The crystal's structure or ground state is in some doubt; see the notes after the results.", "structure": {"cell": {"a": 13.491, "b": 4.861, "c": 12.972}, "sites": [["Ba", "4c", 0.0565, 0.25, 0.1203], ["Ba", "4c", 0.2235, 0.25, 0.796], ["Ba", "4c", 0.3855, 0.25, 0.0504], ["Pt", "4c", 0.1193, 0.25, 0.3608], ["Sb", "4c", 0.2952, 0.25, 0.4862], ["Sb", "4c", 0.4765, 0.25, 0.8078]], "relaxed_in": "r²SCAN+rVV10", "starting_structure": "a calculated one from the Alexandria database"}, "values": {"sites": {"Sb1": {"isomer_shift_mm_per_s": 1.08, "quadrupole_coupling_mm_per_s": -6.94, "Vzz_1e21_V_per_m2": 15.8, "asymmetry": 0.96, "Vzz_axis": "towards a neighbouring Pt"}, "Sb2": {"isomer_shift_mm_per_s": 1.15, "quadrupole_coupling_mm_per_s": -8.18, "Vzz_1e21_V_per_m2": 18.7, "asymmetry": 0.83, "Vzz_axis": "along b"}}, "mean_isomer_shift_mm_per_s": 1.12}, "ground_state": {"method": "r²SCAN+rVV10", "program": "dft", "energy_above_hull_meV_per_atom": 25, "magnetic_order": "none"}, "notes_on_the_results": {"notes": ["By Löwdin's projections, Sb1's valence shell holds 1.53 s and 3.88 p electrons, of which the p orbital along the axis of Vzz holds 1.20 electrons, and the two across it 1.34 each on average; Sb2's valence shell holds 1.50 s and 3.78 p electrons, of which the p orbital along the axis of Vzz holds 1.16 electrons, and the two across it 1.31 each on average. These counts move charge from anions to cations, so they compare only between sites with like neighbours, and to about 0.03 electron. In our tests an imbalance of under 0.2 electron followed the gradient poorly. In a few test crystals an s electron was worth about −19 mm/s of shift, and a p electron +1.", "The remaining notes are on the crystal's structure and ground state.", "The ground state's band edges weren't searched for again with spin–orbit coupling, so its gap with that may be too wide."]}, "run_times": {"this_property": ["r²SCAN+rVV10 single point with electric field gradients (24 atoms, 60 k-points): 61 s on 16 vCPUs (Intel Xeon).", "r²SCAN+rVV10 single point (24 atoms, 60 k-points): 47 s on 16 vCPUs (Intel Xeon).", "Together these used 29 vCPU-minutes."]}}